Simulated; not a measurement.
{"formula": "Y3Zr3RuBi2", "space_group": "P-62m", "property": "orbital make-up of the electronic states", "method": {"name": "r²SCAN+rVV10, with Löwdin's projections of the states", "program": "our DFT code", "known_error": "In our tests on 61 crystals, our DFT code and VASP agreed within 0.05 eV on a centre and 1 point on a share nine times in ten, but another choice of orbitals often changes a share by 10 to 60% of itself, and typically moves a centre by 0.1 eV, or by 0.3 for an early metal's d and 0.7 for a metal's p."}, "notes": ["Our DFT code projects the states on free atoms' orbitals, made orthogonal by Löwdin's method, and our own script averages over energy, so counts and shares are approximate.", "A shell's centre is the mean energy of the middle 80% of its filled states, over all its element's atoms, and its marks are the means around their 10% and 90% points. Its count includes its share of the bonds, so a formally empty shell has one too.", "Energies are from the Fermi level, and states are counted down to −12 eV, or −17 for Y 4d, Zr 4d, Bi 6s and Bi 6p. A shell may have gaps between its marks, so its centre is a mean and needn't be a level. Weight in a distant band can pull a mark far out, and the centre too.", "Densities of states are of both spins, and are converged to about 5%, except beside narrow peaks and in dips. Those at the Fermi level are averaged over about 0.1 eV, so beside a steep edge they take in its tail.", "The rest of the states lies in shells that aren't named, such as most elements' outer s, or in no orbital, as between the atoms. Most metals' empty p shells aren't projected on, so their neighbours' counts and shares take in part of that weight.", "The d shell of Y is wide enough to take in part of the neighbours' states, so its weight in the filled states and at the Fermi level can be too high.", "These states are calculated without spin–orbit coupling, which would split Bi 6p."], "caution": "The crystal's structure or ground state is in some doubt; see the notes after the results.", "structure": {"cell": {"a": 8.043, "c": 4.077}, "sites": [["Y", "3f", 0.3978, 0, 0], ["Zr", "3g", 0.7735, 0, 0.5], ["Ru", "1a", 0, 0, 0], ["Bi", "2d", "1/3", "2/3", 0.5]], "relaxed_in": "r²SCAN+rVV10", "starting_structure": "a calculated one from the Open Quantum Materials Database"}, "values": {"filled_shells": {"Y 4d": {"electrons_per_atom": 2.1, "centre_eV": -1.89, "lower_mark_eV": -5.7, "upper_mark_eV": -0.3}, "Zr 4d": {"electrons_per_atom": 3.0, "centre_eV": -1.73, "lower_mark_eV": -3.6, "upper_mark_eV": -0.3}, "Ru 4d": {"electrons_per_atom": 7.3, "centre_eV": -2.62, "lower_mark_eV": -3.4, "upper_mark_eV": -1.6}, "Bi 6s": {"electrons_per_atom": 1.6, "centre_eV": -11.51, "lower_mark_eV": -11.9, "upper_mark_eV": -10.3}, "Bi 6p": {"electrons_per_atom": 3.8, "centre_eV": -3.15, "lower_mark_eV": -4.5, "upper_mark_eV": -1.4}}, "states_at_the_fermi_level_per_eV_per_atom": 0.8, "mean_states_per_eV_per_atom_in_ranges_from_the_fermi_level": {"−1.5 to 0 eV": 0.8, "−0.3 to 0 eV": 0.73, "0 to 0.3 eV": 1.03, "0 to 1.5 eV": 0.91}, "shares_at_the_fermi_level_percent": {"Zr 4d": 48, "Y 4d": 32, "Ru 4d": 8, "Bi 6p": 2, "the rest": 9}, "states_at_the_fermi_level_per_eV_per_atom_of_its_element": {"Y 4d": 0.77, "Zr 4d": 1.16, "Ru 4d": 0.58, "Bi 6s": 0.006, "Bi 6p": 0.09}}, "ground_state": {"method": "r²SCAN+rVV10", "program": "our DFT code", "energy_above_hull_meV_per_atom": 97, "magnetic_order": "ferromagnetic"}, "notes_on_the_results": {"notes": ["Within 1.5 eV of the Fermi level the density of states, per eV and atom and averaged over about 0.1 eV, is highest (1.20) at −0.45 eV. Within 1.5 eV of the Fermi level it is lowest (0.54) at the lower end of that range.", "The remaining notes are on the crystal's structure and ground state.", "DFT often gives a metal weak moments that the real one lacks, so this one's may not be real."]}, "run_times": {"this_property": ["Our DFT code, r²SCAN+rVV10 single point with density of states (9 atoms, 225 k-points, 1,600-point k-mesh for the density of states, spin-polarised): 56 s on 16 vCPUs (AMD EPYC)."]}}